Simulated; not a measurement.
{"formula": "Cs2AgPuCl6", "space_group": "Fm-3m", "property": "refractive index and optical absorption", "method": {"name": "r²SCAN+rVV10 by independent particles, moved to HSE06's gap, without excitons, local fields, phonons or spin–orbit coupling", "program": "dft", "known_error": "We have no test on magnets, and in our tests on 54 other crystals with direct gaps over 1.2 eV, it missed the refractive index measured below the gap by 3% on average."}, "notes": ["Spin–orbit coupling, which is left out, splits a partly filled f shell, and may change the gap and this spectrum markedly.", "The onsets share the error of HSE06's gap. We have no test on such magnets, and in our tests on four magnetic dioxides of actinides HSE06 missed the measured gap by 0.3 eV on average.", "The remaining notes are on the crystal's structure and ground state.", "A partly filled 5f shell has several states in r²SCAN, and a calculation can end in one that is up to 0.1 eV per atom above the lowest, with another gap and another ranking of the magnetic orders.", "r²SCAN puts the filled 5f levels of plutonium too high and the empty ones too low, so the real gap may be much wider than r²SCAN's, as it was by 1.5 to 2 eV in our tests of three dioxides.", "With spin–orbit coupling a gap in r²SCAN+rVV10 is usually too narrow, so it needn't be nearer the real one than the gap without.", "r²SCAN+rVV10 can choose the wrong magnetic order, or give one to a crystal that really has none."], "caution": "Some of these results are doubtful; see the notes after them.", "values": {"refractive_index_at_long_wavelengths": 1.72, "electronic_permittivity": 2.94, "refractive_index_at_589_nm": 1.74, "abbe_number": 40, "onset_of_direct_absorption_at_1_per_μm_eV": 3.74, "onset_above_band_gap_eV": 0.38, "onset_of_direct_absorption_at_10_per_μm_eV": 5.08, "direct_absorption_at_589_nm_per_μm": 0, "efficiency_of_an_ideal_solar_cell_0.5_μm_thick_by_direct_absorption_percent": 0.6}, "structure": {"cell": {"a": 10.76}, "sites": [["Cs", "8c", 0.25, 0.25, 0.25], ["Ag", "4a", 0, 0, 0], ["Pu", "4b", 0.5, 0.5, 0.5], ["Cl", "24e", 0.2497, 0, 0]], "relaxed_in": "r²SCAN+rVV10", "starting_structure": "a calculated one from the Open Quantum Materials Database"}, "ground_state": {"method": "r²SCAN+rVV10", "program": "dft", "energy_above_hull_meV_per_atom": 1, "magnetic_order": "ferromagnetic", "kind_of_order_is_decided_in_this_method": false}, "notes_on_the_results": {"notes": ["Every transition is moved up by 2.29 eV, which makes the least direct gap 3.36 eV, as in HSE06. That is also its band gap. The spectrum's run in the DFT code moved the transitions up by 2.07 eV, and our own script moved them from there to HSE06's direct gap, keeping their dipoles and finding the change in ε₁ by the Kramers–Kronig relation.", "The transition across r²SCAN+rVV10's least direct gap, at L, is forbidden or nearly so: its Kane energy 2|p|²/m is under 0.01 eV. No transition at that point up to 3.0 eV higher has a mean Kane energy of 1 eV.", "Direct absorption that is under 1 per μm, but can still matter in a thick piece, begins at the least direct gap of 3.36 eV.", "The polarisations' onsets lie close together: their spread, from where one reaches 1 per μm to where all do, is 0.02 eV.", "Up to 10 eV, the mean ε₂, smoothed by 0.1 eV, has 5 peaks, of which the lowest in energy and the most prominent are 0.19 at 3.8 eV, 0.86 at 5.2 eV, 1.2 at 6.0 eV and 3.8 at 9.1 eV.", "The mean indices, the absorption, its onsets and the efficiency are from n and k averaged over the three principal polarisations, whose permittivities are the eigenvalues of the complex tensor. The electronic permittivity is the mean of those eigenvalues in the static limit, and so needn't be the mean index squared.", "The shift exceeds the gap that it corrects, so the strength of the absorption near the edge is uncertain. Where that absorption is strong, the index is uncertain too, even at long wavelengths. In a magnet one shift for all transitions is crude, and those within an ion's own shell, which colour many such crystals, are missing. Its magnetic order, with its orbitals, has less symmetry than the given structure, and so adds to any difference between polarisations. Domains, or warmth, would average that part out. With Pu, spin–orbit coupling could lower the edge by anything from almost nothing to about 1.2 eV, and no value from this spectrum is corrected for that. If p, d or f levels of Pu form a band edge, spin–orbit coupling mixes them, which can brighten a weak or forbidden transition, though not one that parity forbids. r²SCAN+rVV10 misplaces the f levels of Pu, so the transitions from or to them are unreliable.", "The order of its orbitals, or a slight distortion, splits polarisations that the given structure makes alike, so the spread of the onsets is unsure, and the birefringence may owe something to that order.", "The HSE06 gap to which the spectrum is moved is itself unsure. Another state of the electrons lies only 0.7 meV per atom above the one that is taken, and has a gap of about 3.1 eV, so the shift hangs on a very small difference in energy.", "The remaining notes are on the crystal's structure and ground state.", "The ground state's moments on plutonium are the spins alone, without the orbital moments that spin–orbit coupling brings. The real moments on plutonium, and their order, may be quite different, or they may vanish.", "The magnetic order is undecided, since the lowest states are too close to rank with confidence.", "A distortion to a lower symmetry strains the crystal by up to 0.7% and shifts atoms by up to 0.02 Å, which is averaged out in the structure that is given."]}, "run_times": {"this_property": ["HSE06 single point with band energies, 3 runs (10 atoms, 3×3×3 k-mesh, spin-polarised): from 4.2 min (bands at 7 k-points) to 19 min (bands at 3 k-points) on 16 vCPUs (Intel Xeon), summing to 31 min.", "PBEsol+U single point, 2 runs (10 atoms, 2×2×2 k-mesh, spin-polarised): 12 to 15 s each on 4 vCPUs (Intel Xeon).", "PBEsol+U search for the lowest filling of the orbitals (10 atoms, 2×2×2 k-mesh, spin-polarised, light settings): 1.8 min on 4 vCPUs (Intel Xeon).", "r²SCAN+rVV10 single point with independent-particle optics, 2 runs (10 atoms, 5×5×5 k-mesh, spin-polarised): 57 s (1 k-point for the optics, 29 empty bands) and 11 min (67 empty bands, k·p interpolation between the k-points) on 16 vCPUs (Intel Xeon).", "Together these used 11 vCPU-hours.", "Of these, the runs added for an absorption spectrum (methods run: r²SCAN+rVV10) used 3.1 vCPU-hours.", "A calculation may also rest on runs that weren't added for it."]}}